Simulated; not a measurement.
{"formula": "PtAuSn2", "space_group": "Pmmn", "property": "Bader charges", "method": {"name": "r²SCAN, with Bader's analysis of the density", "program": "our DFT code", "known_error": "In our tests on over 100 crystals, our DFT code's and VASP's mean charges of an element differed by 0.01 e in the median, and by about 0.3 e at most, in perchlorates, where our DFT code's match a calculation with all the electrons."}, "notes": ["Sites are numbered by element in the order of the structure's list, and are given only where an element's atoms differ by 0.05 e or more.", "A Bader charge is not an oxidation state: in a salt it's usually smaller, and in an alloy it also counts how the atoms share the space.", "Our own script averages the atoms' charges, and gives any maximum of the density on a bond between two like atoms of a non-metal or metalloid to those atoms.", "Electrons between the atoms, as in an electride, count as an atom's unless the density has a maximum there.", "The values leave out spin–orbit coupling."], "caution": "The crystal's structure or ground state is in some doubt; see the notes after the results.", "values": {"mean_charges_e": {"Pt": -1.05, "Au": -0.58, "Sn": 0.81}, "charges_of_unlike_sites_e": {"Sn1": 0.84, "Sn2": 0.78}, "mean_basin_volumes_Å3": {"Pt": 22.6, "Au": 25.4, "Sn": 19.8}}, "structure": {"origin_choice": 2, "cell": {"a": 3.821, "b": 4.926, "c": 9.325}, "sites": [["Pt", "2a", 0.25, 0.25, 0.1647], ["Au", "2b", 0.25, 0.75, 0.3402], ["Sn", "2b", 0.25, 0.75, 0.0415], ["Sn", "2b", 0.25, 0.75, 0.627]], "relaxed_in": "r²SCAN", "starting_structure": "a calculated one from the Alexandria database"}, "ground_state": {"method": "r²SCAN", "program": "our DFT code", "energy_above_hull_meV_per_atom": 62, "magnetic_order": "none"}, "notes_on_the_results": {"notes": ["The remaining notes are on the crystal's structure and ground state.", "Another structure of this formula, one built by analogy with a form of PdAuSn₂, in space group P-3m1, lies 49 meV per atom below the crystal."]}, "run_times": {"this_property": ["Our DFT code, r²SCAN single point with Bader charges (8 atoms, 504 k-points): 57 s on 4 vCPUs (Intel Xeon)."]}}